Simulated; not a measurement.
{"formula": "Li2Se", "space_group": "Fm-3m", "property": "relaxed structure and ground state", "method": {"name": "vdW-DF-cx", "program": "VASP 6.6.1", "in_general": "The crystal is relaxed with density functional theory in VASP, a plane-wave PAW code, using vdW-DF-cx, a nonlocal van der Waals functional, with spin. DFT starts from a learned potential's guess (PET-MAD or PET-OMat) where that lies near the starting structure, and from the starting structure too where the guess goes far. A few collinear magnetic orders are tried wherever a moment survives, and the relaxation keeps the starting symmetry unless such an order lowers it. All this is at 0 K, for perfectly ordered crystals, without zero-point energy, spin–orbit coupling or a Hubbard U. VASP gives the energies, forces and stresses, and our own optimiser moves the atoms and the cell, with the stress corrected for the finite cutoff."}, "structure": {"cell": {"a": 6.002}, "sites": [["Li", "8c", 0.25, 0.25, 0.25], ["Se", "4a", 0, 0, 0]], "relaxed_in": "vdW-DF-cx", "starting_structure": "a measured one from the Crystallography Open Database", "before_relaxation": {"space_group": "Fm-3m", "cell": {"a": 6.005}, "sites": [["Li", "8c", 0.25, 0.25, 0.25], ["Se", "4a", 0, 0, 0]]}}, "values": {"volume_Å3_per_atom": 18.02, "density_g_per_cm3": 2.85, "formation_energy_eV_per_atom": -1.266, "band_gap_eV": 2.94, "least_direct_gap_eV": 3.36, "magnetic_order": "none"}, "measured": ["Measured at an unlisted temperature: a = 6.005 Å (Zintl et al., Zeitschrift für Elektrochemie und angewandte physikalische Chemie 40, 588, 1934; COD 1011373). Cells that old were often given in kX units, and so may be 0.2% too short. The relaxed volume is 0.1% smaller."], "notes_on_the_results": {"notes": ["Relaxed Li₂Se: space group Fm-3m, 3 atoms in the primitive cell, 18.02 Å³ per atom, 2.85 g/cm³", "Neighbours: Li has 4 Se at 2.60 Å [LiSe₄ tetrahedron]. Se has 8 Li at 2.60 Å [SeLi₈ cube]. The shortest Li–Li distance is 3.00 Å.", "Formation energy: −1.266 eV per atom, from bcc Li (space group Im-3m) and trigonal Se (space group P3_121).", "Magnetism: no moments survive from a start with parallel spins.", "Band gap (vdW-DF-cx): 2.94 eV, indirect, from Γ to X. The least direct gap is 3.36 eV, at Γ."]}, "run_times": {"this_calculation": ["VASP, vdW-DF-cx single point, 2 runs (3 atoms): 11 s (7×7×7 k-mesh) and 12 s (5×5×5 k-mesh, spin-polarised, light settings) on 16 vCPUs (AMD EPYC).", "The learned potential PET-OMat, finite-difference Hessian to precondition DFT's relaxation (3 atoms): 13 s on 4 vCPUs (AMD EPYC).", "VASP, vdW-DF-cx relaxation (3 atoms, 5×5×5 k-mesh, 3 steps): 22 s on 16 vCPUs (AMD EPYC).", "VASP, vdW-DF-cx single point with band energies (3 atoms, 6×6×6 k-mesh, bands at 52 k-points): 17 s on 16 vCPUs (AMD EPYC).", "Together these used 17 vCPU-minutes."]}}